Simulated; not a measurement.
{"formula": "ZnGa2Se4", "space_group": "P-42m", "property": "point defect", "of": {"defect": "Se on Ga's site"}, "method": {"name": "HSE06 supercell at one k-point, with the atoms held where r²SCAN left them after a search in PBEsol, and corrected for its size", "program": "VASP 6.6.1, with our DFT code for the band gap and the permittivities, and pydefect 0.10.1 for the correction"}, "notes": ["Charges from +3 to −3 were calculated, in a supercell of 56 atoms whose images lie 11.3 Å apart. There, at one mean-value k-point, away from Γ, VASP relaxed 27 defect structures with PBEsol, and then, with r²SCAN, the best at each charge that the defect held. A relaxation stops, often at its first step in the second functional, once it is predicted to gain under 4 meV more in the first or 8 meV in the second, and that gain is counted. One that runs out of steps may have up to 50 meV left. The size correction (after Kumagai and Oba) uses a static permittivity of 9.9 to 10.2 by axis.", "Only the nearest neighbours are listed, so longer bonds may be left out.", "The remaining notes are on the crystal's structure and ground state.", "The gap in r²SCAN is typically 20 to 30% too narrow, by our tests."], "caution": "The crystal's structure or ground state is in some doubt; see the notes after the results.", "values": {"host_band_gap_eV": 2.17, "stable_charges": [1, 0, -1], "transition_levels": [{"charges": "+1/0", "above_valence_band_eV": 0.86, "below_conduction_band_eV": 1.31}, {"charges": "0/-1", "above_valence_band_eV": 1.23, "below_conduction_band_eV": 0.94}]}, "structure": {"cell": {"a": 5.463, "c": 5.635}, "sites": [["Zn", "1a", 0, 0, 0], ["Ga", "2f", 0.5, 0, 0.5], ["Se", "4n", 0.2659, 0.2659, 0.2394]], "relaxed_in": "r²SCAN", "starting_structure": "a calculated one from the Alexandria database"}, "ground_state": {"method": "r²SCAN", "program": "our DFT code", "energy_above_hull_meV_per_atom": 9, "magnetic_order": "none"}, "notes_on_the_results": {"notes": ["VASP then ran HSE06 on five of the defect's structures and on the perfect cell, with the atoms held. Those are the states that were stable in r²SCAN or might become so, and the hybrid hasn't tested any other charge. The valence-band top is the perfect cell's highest level, moved by r²SCAN's step from its k-point to the true top, and the gap of 2.2 eV is HSE06's by our DFT code.", "As the Fermi level rises through the gap, the defect's charge goes from +1 to 0, then −1. (+1/0) lies 0.86 eV above the valence-band top and 1.31 eV below the conduction-band bottom. (0/−1) lies 1.23 eV above the valence-band top and 0.94 eV below the conduction-band bottom.", "Counting from the valence-band top, the study from r²SCAN's energies, in the same gap, has (+1/0) at 0.83 eV; (0/−1) at 1.27 eV.", "At a charge of +1, it has 4 Se at 2.54 to 2.61 Å, where Ga had 4 Se at 2.43 Å. At a charge of 0, with one unpaired electron and 84% of the atoms' spin on two Se, it has 4 Se at 2.53 to 3.08 Å, where Ga had 4 Se at 2.43 Å, and lies 0.5 Å off the site. At a charge of −1, it has 3 Se at 2.51 to 2.59 Å, where Ga had 4 Se at 2.43 Å (of which 1 Se is now 3.50 Å away), and lies 0.8 Å off the site.", "The remaining notes are on the crystal's structure and ground state.", "The crystal lies 9 meV per atom above another structure of this formula, one from the Materials Project in space group I-4."], "on_the_method": {"known_error": "This sort of defect wasn't checked systematically, but donors' levels deeper than 0.1 eV were 0.3 eV from measured ones on average, and anion vacancies' 0.5 eV."}}, "run_times": {"this_property": ["Our DFT code, r²SCAN single point (7 atoms, 54 k-points): 7 s on 4 vCPUs (Intel Xeon).", "Our DFT code, HSE06 single point with band energies, 2 runs (7 atoms, 54 k-points, bands at 1 k-point): 20 to 42 s each on 16 vCPUs.", "Our DFT code, r²SCAN single point with band energies (7 atoms, 108 k-points, bands at 4 k-points): 8 s on 4 vCPUs (Intel Xeon).", "Our DFT code, r²SCAN DFPT Γ-point phonons, permittivity and Born charges with their ground state (7 atoms, 5×5×5 k-mesh, further k-points of its own for the field's response): 29 s on 16 vCPUs (AMD EPYC).", "pydefect, finite-size charge corrections, 32 runs: 2 to 3 s each on 4 vCPUs, summing to 68 s.", "Its runs, timed or not, include those on the perfect crystal, and the semilocal search for the defect's structures."]}}